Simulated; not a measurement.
{"formula": "ZnNiSnF6", "space_group": "P312", "property": "magnetic ground state among collinear orders", "method": {"name": "r²SCAN+U (U = 2.4 eV on Ni)", "program": "dft", "known_error": "On oxides and halides with a U in our tests, it told rightly whether a magnet has a net moment or is an antiferromagnet in 158 of 184, missed measured ordered moments by 0.3 μB on average, and gave an order to 10 of 11 that really have none. Its competing phases and elements may have used one too. Put on one zero, their energies agreed within 0.13 meV per atom in nine of ten, but about one magnetic run in fifty ended in another state."}, "notes": ["The moments are spins alone, and a site's is that within a sphere whose radius is about 0.4 of its atom's shortest bond.", "The values with spin–orbit coupling rest on a further run, with no atom moved and the spins started along c. All the others leave it out.", "In our tests on five chlorides and bromides, the gap in r²SCAN with a U was up to 1.5 eV too narrow. We have tested no fluoride, whose gap may be several eV too narrow."], "caution": "Some of these results are doubtful; see the notes after them.", "structure": {"cell": {"a": 5.299, "c": 5.13}, "sites": [["Zn", "1a", 0, 0, 0], ["Ni", "1c", "1/3", "2/3", 0], ["Sn", "1f", "2/3", "1/3", 0.5], ["F", "6l", 0.0306, 0.3365, 0.7852]], "relaxed_in": "r²SCAN+U (U = 2.4 eV on Ni)", "starting_structure": "a calculated one from the Alexandria database"}, "values": {"magnetic_order": "antiferromagnetic", "kind_of_order_is_decided_in_this_method": true, "net_moment_μB_per_formula_unit": 0.0, "site_moments_μB": {"Ni": [1.75, -1.75]}, "with_spin_orbit": {"sizes_of_spin_moments_μB": {"Ni": 1.75}}, "without_it_on_the_same_k_points": {"sizes_of_spin_moments_μB": {"Ni": 1.75}}, "list_of_orders": [{"order": "the ground state's order (spins opposed in all of the Ni–Ni pairs at 5.13 Å and 2/3 at 5.30 Å)", "energy_meV_per_magnetic_atom": -0.6}, {"order": "spins opposed in all of the Ni–Ni pairs at 5.13 Å and none at 5.30 Å", "energy_meV_per_magnetic_atom": -0.5}, {"order": "spins opposed in half of the Ni–Ni pairs at 5.13 Å and 2/3 at 5.30 Å", "energy_meV_per_magnetic_atom": -0.4}, {"order": "spins opposed in none of the Ni–Ni pairs at 5.13 Å and 2/3 at 5.30 Å", "energy_meV_per_magnetic_atom": -0.3}, {"order": "parallel spins", "energy_meV_per_magnetic_atom": 0}]}, "ground_state": {"method": "r²SCAN+U", "program": "dft", "energy_above_hull_meV_per_atom": 49}, "notes_on_the_results": {"notes": ["By their coarse meshes of k-points, the list's energies can be several meV off.", "The lowest orders that were compared lie within 1 meV per magnetic atom of each other, so in this method the crystal would order only below about 10 K, if at all, unless other pairs of spins couple more strongly.", "Spins are opposed in all of the Ni–Ni pairs at 5.13 Å and in 2/3 at 5.30 Å. The spins form alternating (101) layers, 3.4 Å apart.", "This is the lowest state found from six collinear starts. The list's distances and energies, per Ni, are from rougher runs with fewer k-points, on the structure relaxed from parallel spins. With the full k-points, and relaxed only where that promised a gain, this state lies 0.6 meV per Ni below parallel spins. Relaxing this order promised next to no gain, so its structure is the one to which the parallel start relaxed. The list leaves out the state without moments, which lies at +2986."]}}